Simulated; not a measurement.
{"fragment": "CH2CCHC", "formula": "C4H3", "face": "Ni₂Al₃(10-11)", "about": "Part of a network of reactions for the thermal atomic layer deposition of Ni2Al3 on itself. The slab was cut from the crystal at rev-vdW-DF2's lattice (a = 4.023, c = 4.895 Å), and is 8.5 Å thick, with its lowest 56% of atoms held and Al outermost. In rev-vdW-DF2 it had the lowest surface energy of 27 endings of 9 low-index faces that aren't polar, each in its smallest cell, at chemical potentials midway between those of the film's equilibria with its two neighbouring solids. In rev-vdW-DF2's tests of this slab with Cl, CO and an adatom, a finer k-mesh than the energies' moved an energy of adsorption by up to 0.01 eV (0.9%), a wider cell (where the site was the same) by 0.01 eV (0.9%), and more held layers by 0.04 eV (2.9%), where the percentages are of those energies' mean size.", "method": "Plane-wave PAW DFT. rev-vdW-DF2 made the structures and vibrations, from starts that learned potentials proposed, and r²SCAN+rVV10, optB88-vdW and RPBE are single points on those structures. optB88-vdW is close kin to rev-vdW-DF2, so their agreement shows little, and RPBE has no dispersion, so it binds large fragments too weakly. A star marks what is adsorbed. Each fragment is alone in its cell on a clean face, where a film that grows is crowded and rough. Energies are electronic, with no zero-point energy unless they say so. The slab is Al60Ni30, with its lowest 50 atoms held, in a cell of 1.21 nm² by 25 Å, with a dipole correction. Its k-mesh is 2×2 shifted for structures and 3×3 for energies, which are extrapolated from a Gaussian smearing of 0.2 eV. Each energy had a search for lower electronic states. rev-vdW-DF2's also tested for a magnet, and the other methods have spin only where it found one. Free molecules and solids were relaxed in rev-vdW-DF2 too, in cells and meshes of their own, and each method has one cutoff for them and the slab. Atoms count as bonded within 1.22 times the sum of their covalent radii plus 0.1 Å, and hollows of different stacking aren't told apart. Wavenumbers are with the slab held still, so by the reduced mass the stretch of a bond to one of its atoms is too low, by up to about half where that atom is much the lighter.", "search": "The learned potential PET-MAD relaxed 112 starts, which were made by docking it at random sites. It then tried 64 changes to the lowest. Another learned potential relaxed 144 more starts. DFT relaxed 5 of the proposed structures.", "known_errors": ["Against 9 binding energies of H, O and small molecules on Ru, Rh and Ir, derived from measurements, the mean absolute error was 0.33 eV (29% of the mean size) in rev-vdW-DF2, 0.49 (43%) in r²SCAN+rVV10, 0.33 (29%) in optB88-vdW and 0.29 (25%) in RPBE. In rev-vdW-DF2, all of them were too strong. RPBE's error is mostly that of NH₃ and two alkanes, which it binds too weakly or not at all. In rev-vdW-DF2, 7 differences between them of over 0.2 eV (0.61 on average) were 25% off, and 100% had the right sign. So rev-vdW-DF2 missed our pass mark (0.2 eV and 25%, with differences under 50% off and 85% right in sign). Trends between faces are barely tested. No measured case had a halogen, a precursor or a large ligand, or was on Mo or a compound.", "A random 75 early fragments were searched again, about three times as hard and from another seed. In rev-vdW-DF2 that found a state over 0.1 eV lower (3% of a mean formation energy) in 6 of them, by at most 0.8 eV. The larger ones among them had had about 50 to 65 starts on PET-MAD, where later ones have 112."], "first_starts_that_became_something_else_on_PET-MAD": {"cyclo[C(CH2)CCH]*": 10, "CH2CCCH*": 1, "cyclo[CCH2CCH]*": 1, "[CH]1[C]2[CH2][C]12*": 1}, "formation_energy_eV": {"reaction": "4 CH4(g) → CH2CCHC* + 6.5 H2(g)", "rev-vdW-DF2": 4.21, "r²SCAN+rVV10": 4.7, "optB88-vdW": 4.09, "RPBE": 5.28, "range": "1.19 eV, 26% of their mean size (0.61 eV without RPBE)", "signs": "agree"}, "in_rev-vdW-DF2": {"bonded": "C to 4 Al; C to 2 Al; C to 1 Al (×2)", "bonds_to_the_slab_Å": {"C1–Al(s)": [1.97, 2.05, 2.1, 2.28], "C2–Al(s)": [2.32, 2.51], "C4–Al(s)": [1.98], "C5–Al(s)": [2.12]}, "own_bonds_Å": {"C1–C2": 1.51, "C2–H3": 1.1, "C2–C4": 1.39, "C4–C5": 1.45, "C5–H6": 1.1, "C5–H7": 1.1}, "bader_charge_e": -3.5, "bader_charges_e": {"C1": -2.11, "C2": -0.22, "H3": 0.02, "C4": -0.66, "C5": -0.54, "H6": -0.0, "H7": 0.01}, "work_function_eV": {"clean": 3.87, "with_it": 4.03}, "largest_move_of_a_slab_atom_Å": 0.62, "poses_and_their_eV_above_it_on_the_structures_mesh": [["C to 4 Al; C to 2 Al; C to 1 Al (×2)", 0.0], ["C to 4 Al; C to 1 Al (×2); C to 2 Al", 0.2], ["C to 4 Al; C to 2 Al; C to 1 Al (×2)", 0.23], ["C to 3 Al; C to 1 Al", 0.32], ["C to 3 Al and 1 Ni; C to 1 Al (×2); C to 2 Al", 0.5]], "structure_Å": "C1 0.00 0.00 0.93; C2 0.32 -1.06 1.96; H3 1.05 -0.86 2.77; C4 -0.38 -2.25 1.80; C5 -0.23 -3.61 2.29; H6 0.60 -3.84 2.98; H7 -1.17 -4.04 2.67; Al(s) 1.48 -1.12 -0.06; Al(s) -1.67 0.83 0.07; Al(s) 0.94 1.52 0.09; Al(s) -1.15 -1.75 0.05; Al(s) -0.26 -4.47 0.36"}, "run_times": ["a search for a fragment's poses with the learned potential PET-MAD (97 atoms): 808 s on 16 vCPUs (Intel Xeon).", "relaxations with a learned potential, and not DFT (97 atoms): 28 s on one shared H100.", "rev-vdW-DF2 relaxation of a slab, 6 runs (90 to 97 atoms): 31 to 186 s each on 16 vCPUs (AMD EPYC, Intel Xeon).", "rev-vdW-DF2 single point on a slab, with a search for lower electronic states, 3 runs (90 to 97 atoms): 43 to 650 s each on 16 vCPUs (AMD EPYC, Intel Xeon).", "r²SCAN+rVV10 single point on a slab, with a search for lower electronic states, 2 runs (90 to 97 atoms): 135 to 160 s each on 16 vCPUs (AMD EPYC).", "optB88-vdW single point on a slab, with a search for lower electronic states, 2 runs (90 to 97 atoms): 32 to 136 s each on 16 vCPUs (AMD EPYC, Intel Xeon).", "RPBE single point on a slab, with a search for lower electronic states, 2 runs (90 to 97 atoms): 42 to 48 s each on 16 vCPUs (AMD EPYC).", "rev-vdW-DF2 force constants of an adsorbate by finite differences in the DFT code, 2 runs (97 atoms): 483 to 593 s each on 16 vCPUs (AMD EPYC, Intel Xeon)."]}